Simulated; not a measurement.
{"material": "amorphous Ge₇Se₆₂Te₃₁", "nominal_atomic_percent": {"Ge": 7.0, "Se": 62.0, "Te": 31.0}, "how_its_cells_were_made": "A learned potential (a NEP) cooled 6 melts of about 100 atoms (starting temperature 1200 K) at 0.7 K/ps, under 0.3 GPa, and another, PET-MAD, annealed them. VASP, in r²SCAN+rVV10 without spin, then relaxed each glass's atoms and volume at 0 K. The melts were cooled under a load, which was chosen to bring six trial glasses near their measured densities. So fast a quench leaves more disorder than a real glass has, and the composition may really crystallise or unmix.", "cell": "Number 4 of 6. One cell's values scatter about the glass's.", "atoms_in_the_cell": {"Ge": 7, "Se": 62, "Te": 31}, "structure": {"method": "A learned potential's quench, last relaxed in r²SCAN+rVV10 by our DFT code.", "cubic_cell_side_angstrom": 14.635, "positions_angstrom": {"Ge": [[14.35, 1.28, 6.11], [8.75, 3.7, 2.87], [5.56, 2.27, 10.63], [13.87, 13.58, 8.87], [13.47, 11.1, 7.0], [3.29, 2.21, 7.11], [11.39, 3.16, 4.98]], "Se": [[11.92, 12.33, 8.31], [5.5, 1.33, 7.06], [1.44, 3.6, 3.58], [7.5, 5.64, 3.23], [3.16, 11.52, 4.05], [9.03, 11.79, 4.02], [14.15, 5.91, 1.52], [0.81, 12.34, 7.54], [6.34, 3.01, 8.46], [9.09, 4.43, 14.07], [8.06, 5.84, 9.02], [2.55, 13.31, 1.26], [13.45, 14.4, 4.57], [12.54, 10.22, 12.66], [13.52, 1.23, 8.32], [7.09, 7.83, 0.35], [2.45, 2.07, 9.34], [9.46, 11.15, 11.0], [5.29, 12.86, 13.12], [9.92, 7.42, 12.41], [5.39, 12.37, 3.92], [13.4, 14.54, 0.15], [10.35, 10.62, 2.39], [7.14, 1.54, 12.21], [11.01, 14.02, 12.58], [14.06, 13.54, 11.27], [12.85, 6.71, 4.74], [9.85, 3.78, 6.62], [12.7, 10.83, 4.76], [4.74, 8.48, 2.9], [3.23, 4.53, 6.58], [0.09, 1.16, 11.68], [0.4, 4.34, 0.06], [8.26, 1.98, 4.52], [14.57, 7.79, 6.12], [3.92, 11.1, 10.31], [2.01, 0.83, 5.64], [8.25, 12.84, 7.12], [7.56, 8.07, 9.46], [0.52, 4.32, 11.02], [13.7, 3.53, 5.55], [10.12, 2.59, 10.49], [3.24, 6.83, 0.66], [5.35, 4.18, 13.71], [6.09, 11.0, 9.48], [9.01, 13.87, 14.15], [11.11, 6.96, 14.39], [8.1, 2.71, 0.78], [11.8, 6.18, 10.17], [6.07, 8.06, 6.66], [13.55, 8.86, 7.9], [4.03, 7.6, 12.16], [2.64, 9.46, 9.16], [4.52, 1.39, 3.03], [12.7, 4.92, 8.39], [3.25, 10.29, 14.23], [3.1, 10.25, 6.03], [11.1, 4.13, 2.83], [4.01, 0.5, 10.19], [1.04, 5.86, 3.41], [4.42, 4.17, 11.56], [14.61, 11.32, 1.37]], "Te": [[12.5, 9.17, 0.31], [7.23, 6.03, 13.21], [3.76, 3.7, 2.36], [7.45, 14.08, 10.82], [7.67, 0.27, 2.66], [4.59, 0.1, 0.63], [7.11, 11.97, 14.57], [0.49, 5.6, 8.79], [6.78, 10.1, 3.46], [4.02, 7.74, 5.22], [1.65, 11.74, 12.82], [5.86, 11.95, 7.04], [9.89, 9.35, 9.32], [0.19, 9.79, 11.51], [10.33, 14.35, 1.87], [1.43, 8.86, 0.64], [10.6, 7.62, 5.46], [9.49, 8.23, 2.92], [3.96, 7.33, 9.68], [9.68, 0.49, 9.26], [8.4, 9.56, 13.1], [9.53, 10.66, 6.47], [13.1, 5.33, 12.29], [10.98, 0.52, 4.81], [2.19, 1.09, 13.05], [0.87, 0.74, 1.0], [1.92, 6.31, 13.2], [7.71, 5.89, 6.34], [11.4, 1.81, 12.66], [5.22, 4.65, 4.9], [0.26, 10.16, 3.61]]}}, "density": {"method": "The volume that VASP's r²SCAN+rVV10 gave after the learned potential's quench.", "known_error": "It was about 4% under the measured density in 32 chalcogenide glasses and films.", "g_per_cm3": 4.96}, "thermal_conductivity": {"method": "Calculated by the harmonic theory of Allen and Feldman, in r²SCAN+rVV10 without spin, by our plane-wave PAW DFT code. That relaxed the cell's atoms again at its volume, to 0.003 eV/Å, and found its force constants by perturbation theory, at 300 eV and Γ. They were interpolated to 4×4×4 wavevectors. The long-ranged forces of the Born charges are left out in this cell, where the filled and empty levels at that k-point, which may be a defect's, lie within 0.5 eV, and the levels there are smeared by 0.05 eV. A mode's diffusivity sums its couplings to the others by the heat flux, and we gave that sum's delta function a Gaussian's standard deviation of 0.32 meV, which is four spacings of the lower half of the modes. The modes have Bose–Einstein statistics, and the structure is frozen at every temperature. Anharmonicity, the long free paths of sound waves, any electrons' heat and a film's interfaces are left out.", "known_error": "It usually reads low, and it failed its check on changes. For about 35 chalcogenide glasses and films at room temperature, it gave a median of about 0.75 of the measured value, and 0.6 to 1.15 for eight in ten. Most bulk selenides read about 0.7, as did Ge₂Sb₂Te₅, the best-measured film, while one laboratory's films and two Te-rich glasses mostly read high. It followed the changes among bulk Ge–Ga–Se glasses, but among like tellurides it did worse than assuming none. Other temperatures are unchecked, and many such glasses soften or crystallise below 600 K.", "at_300_k_w_per_m_k": 0.14, "along_x_y_and_z_at_300_k_w_per_m_k": [0.149, 0.124, 0.146], "by_temperature_w_per_m_k": {"100 K": 0.131, "150 K": 0.136, "200 K": 0.138, "250 K": 0.139, "300 K": 0.14, "400 K": 0.14, "500 K": 0.14, "600 K": 0.141}}, "run_times": ["r²SCAN+rVV10 relaxation, perturbation theory and Allen–Feldman sums in our DFT code (100 atoms): 1,324 s on 16 vCPUs (AMD EPYC)."]}